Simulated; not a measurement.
{"formula": "Na3P", "space_group": "P6_3/mmc", "property": "Seebeck coefficient against doping and temperature", "of": {"carriers": "electrons"}, "method": {"name": "Boltzmann equation at a constant relaxation time, on r²SCAN's bands with spin–orbit coupling", "program": "The DFT code and BoltzTraP2 26.3.1", "known_error": "In our tests on 18 doped crystals with gaps under 1 eV in r²SCAN, it missed 76 measured coefficients by 24 μV/K in the median, and nine in ten by under 100. Our checks add no k-points between the lines that a note describes, so a value can occasionally be off by several times what they show, above all where many bands cross near an edge, as in a supercell."}, "notes": ["Each mass is that of one parabolic band with as many electrons and the same conductivity or Seebeck coefficient. Those are of the electrons alone, and count the undoped crystal's own among them.", "The values without an axis are for grains of all orientations side by side.", "While one sign of carrier conducts, the coefficient depends on how the relaxation time changes with energy, and not on its length. The second set of values has scattering in proportion to the density of states, which in doped crystals missed measurements by more, nearly always falling short, and sometimes had the wrong sign.", "The highest power factor is sought among the dopings of 10¹⁷ to 10²¹ per cm³ that give the coefficient the carriers' own sign, and leave the Fermi level within 0.5 eV of the gap.", "Doping only moves the Fermi level in the static crystal's bands, which is crude at 10²¹ per cm³. Phonon drag and polarons are left out, and whether the crystal can be so doped or so heated isn't calculated."], "caution": "Some of these results are doubtful; see the notes after them.", "structure": {"cell": {"a": 4.928, "c": 8.775}, "sites": [["Na", "2b", 0, 0, 0.25], ["Na", "4f", "1/3", "2/3", 0.5804], ["P", "2c", "1/3", "2/3", 0.25]], "relaxed_in": "r²SCAN", "starting_structure": "a measured one from the Crystallography Open Database"}, "values": {"net_doping_per_cm3": [1e+18, 1e+19, 1e+20, 1e+21], "seebeck_coefficient_microvolt_per_K": {"300 K": [-248, -92, -26, null], "600 K": [-341, -161, -52, null], "900 K": [-392, -211, -78, null]}, "seebeck_coefficient_with_scattering_by_density_of_states_microvolt_per_K": {"300 K": [-199, -54, -6, null], "600 K": [-283, -108, -14, null], "900 K": [-332, -150, -26, null]}, "seebeck_coefficient_by_axis_microvolt_per_K": {"a": {"300 K": [-248, -91, -25, null], "600 K": [-340, -160, -51, null], "900 K": [-389, -209, -76, null]}, "c": {"300 K": [-250, -93, -27, null], "600 K": [-343, -163, -55, null], "900 K": [-398, -215, -82, null]}}, "conductivity_over_relaxation_time_1e18_per_ohm_m_s": {"300 K": [0.18, 1.6, 11, null], "600 K": [0.16, 1.5, 11, null], "900 K": [0.16, 1.4, 11, null]}, "conductivity_over_relaxation_time_by_axis_1e18_per_ohm_m_s": {"a": {"300 K": [0.17, 1.6, 10, null], "600 K": [0.16, 1.5, 10, null], "900 K": [0.15, 1.4, 10, null]}, "c": {"300 K": [0.19, 1.8, 13, null], "600 K": [0.18, 1.7, 13, null], "900 K": [0.17, 1.6, 12, null]}}, "undoped_seebeck_coefficient_microvolt_per_K": {"600 K": -666, "900 K": -428}, "undoped_seebeck_coefficient_with_scattering_by_density_of_states_microvolt_per_K": {"600 K": -753, "900 K": -478}, "undoped_seebeck_coefficient_by_axis_microvolt_per_K": {"a": {"600 K": -614, "900 K": -387}, "c": {"600 K": -767, "900 K": -505}}, "undoped_conductivity_over_relaxation_time_1e18_per_ohm_m_s": {"600 K": 0.00073, "900 K": 0.031}, "undoped_conductivity_over_relaxation_time_by_axis_1e18_per_ohm_m_s": {"a": {"600 K": 0.00072, "900 K": 0.03}, "c": {"600 K": 0.00075, "900 K": 0.032}}, "undoped_carriers_of_each_sign_per_cm3": {"600 K": 4100000000000000.0, "900 K": 1.9e+17}, "fermi_level_above_the_conduction_band_bottom_eV": {"300 K": [0.0, 0.1, 0.41, null], "600 K": [-0.07, 0.08, 0.4, null], "900 K": [-0.16, 0.04, 0.38, null]}, "conductivity_mass_in_electron_masses": {"300 K": [0.16, 0.17, 0.25, null], "600 K": [0.17, 0.18, 0.25, null], "900 K": [0.19, 0.2, 0.26, null]}, "seebeck_mass_in_electron_masses": {"300 K": [0.14, 0.15, 0.19, null], "600 K": [0.15, 0.16, 0.19, null], "900 K": [0.16, 0.16, 0.19, null]}, "highest_power_factor_over_relaxation_time_1e10_W_per_m_K2_s": {"300 K": 1.5, "600 K": 4.1, "900 K": 7.3}, "doping_at_that_power_factor_per_cm3": {"300 K": 5e+18, "600 K": 2e+19, "900 K": 3e+19}, "seebeck_coefficient_at_that_power_factor_microvolt_per_K": {"300 K": -136, "600 K": -134, "900 K": -133}, "gap_of_these_bands_eV": 0.97}, "ground_state": {"method": "r²SCAN", "program": "dft", "energy_above_hull_meV_per_atom": 0, "magnetic_order": "none"}, "notes_on_the_results": {"notes": ["The bands have a gap of 0.97 eV, against a gap of 0.98 eV without spin–orbit coupling.", "Within 0.3 eV of their bottom, the conduction bands have minima at Γ (one valley).", "The sums count the calculated bands' states within 1.2 eV of the band edges, with BoltzTraP2's limit on the Fermi function's argument (fd._FD_XMAX) set to 60. For the second set, our script finds the mean squared velocity at each energy in bins of 0.005 meV, on up to eight randomly shifted k-meshes.", "BoltzTraP2 interpolated the bands from 242 k-points that symmetry leaves distinct, and misses further points near the edges by about 1 meV. The crystal's lattice planes lie up to 8.8 Å apart, so each k-point near a band edge was put on a line of 20 across the zone, at right angles to those planes. As a check, the sums were repeated with lines of half as many, and with a Fourier series that is smoother from one line to the next, each time with other random shifts. That changes the given tables of Seebeck coefficients and conductivities by 2% or less, with a coefficient's size taken as at least 86 μV/K and at most 500.", "The undoped values hang on the gap, and the coefficient above all on the assumption that electrons and holes have the same relaxation time. At 600 K they hold only for a perfect crystal, since a real one's defects can outnumber so few carriers. At 300 K so few carriers cross the gap that they aren't given.", "A null Seebeck coefficient at one doping is where the Fermi level would lie over 0.5 eV beyond the gap, which wasn't calculated.", "The remaining notes are on the crystal's structure and ground state.", "At its size, the gap in r²SCAN is typically 20 to 40% too narrow, by our tests, and can be under half the real one."]}, "run_times": {"this_property": ["r²SCAN+SOC single point with band energies, 3 runs (8 atoms, 144 k-points): from 6 s (bands at 13 k-points) to 7 s (bands at 49 k-points) on 16 vCPUs (AMD EPYC), summing to 20 s.", "r²SCAN+SOC single point with band energies (8 atoms, 144 k-points, bands at 180 k-points): 52 s on 4 vCPUs (Intel Xeon).", "BoltzTraP2, band interpolation and Boltzmann transport, 3 runs (8 atoms, 6 bands): from 14 s to 16 s (both of those: 242 irreducible k-points) on 4 vCPUs (AMD EPYC), summing to 45 s.", "BoltzTraP2, band interpolation and search for valleys (8 atoms, 6 bands, 68 irreducible k-points): 2 s on 4 vCPUs (Intel Xeon).", "Together these used 12 vCPU-minutes."]}}